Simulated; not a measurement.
{"formula": "Y7Ge3N2", "space_group": "Cmmm", "property": "plasma frequency and Fermi velocity", "method": {"name": "r²SCAN", "program": "The DFT code and BoltzTraP2 26.3.1", "known_error": "In our tests on 28 metals, its plasma frequencies missed the measured ones by 13% in the median and were mostly too high, most of all in the magnets Fe and FeSn, at 1.7 and 2.6 times the measured."}, "notes": ["BoltzTraP2 interpolated the bands from 930 irreducible k-points. The sums over the Fermi surface are at 300 K, without spin–orbit coupling. The plasma frequency is Drude's, unscreened. All electrons are taken to have one mean free path λ, which isn't calculated. Correlations that make electrons heavier are left out."], "structure": {"cell": {"a": 4.718, "b": 23.901, "c": 4.578}, "sites": [["Y", "2a", 0, 0, 0], ["Y", "4i", 0, 0.2014, 0], ["Y", "4i", 0, 0.3978, 0], ["Y", "4j", 0, 0.0975, 0.5], ["Ge", "2c", 0.5, 0, 0.5], ["Ge", "4j", 0, 0.3137, 0.5], ["N", "4i", 0, 0.1006, 0]], "relaxed_in": "r²SCAN", "starting_structure": "a calculated one from the Alexandria database"}, "values": {"plasma_frequency_eV": 3.25, "rms_fermi_velocity_1e5_m_per_s": 4.33, "resistivity_times_mean_free_path_1e-16_ohm_m2": 20.5, "lowest_plasma_frequency_eV": 3.02, "highest_plasma_frequency_eV": 3.47, "resistivity_times_mean_free_path_along_best_axis_1e-16_ohm_m2": 17.7, "resistivity_times_mean_free_path_along_worst_axis_1e-16_ohm_m2": 23.9}, "ground_state": {"method": "r²SCAN", "program": "dft", "energy_above_hull_meV_per_atom": 220, "magnetic_order": "none"}, "notes_on_the_results": {"notes": ["The plasma frequency is 3.47 eV along a, 3.23 along c and 3.02 along b, with a root mean square of 3.25. On their own k-mesh, these sums have 0.46 states per eV and atom at the Fermi level.", "The resistivity times λ is 17.7 × 10⁻¹⁶ Ω m² along a, 20.9 along c and 23.9 along b, with a harmonic mean of 20.5."]}, "run_times": {"this_property": ["r²SCAN single point with band energies, 7 runs (12 atoms, 243 k-points): from 10 s (bands at 152 k-points) to 44 s (bands at 930 k-points) on 16 vCPUs, summing to 2.3 min.", "BoltzTraP2, band interpolation and Boltzmann transport, 4 runs (12 atoms): from 3 s (8 bands, 68 irreducible k-points) to 7 s (8 bands, 930 irreducible k-points) on 4 vCPUs (AMD EPYC), summing to 17 s.", "Together these used 38 vCPU-minutes."]}}